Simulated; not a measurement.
{"formula": "La2Rh3AgSb4", "space_group": "P-4m2", "property": "Mössbauer parameters", "of": {"nucleus": "121Sb"}, "method": {"name": "r²SCAN", "program": "dft", "known_error": "In our tests its isomer shifts missed 16 measured ones by 0.5 mm/s on average, and its quadrupole couplings missed 83 measured ones of various elements, three of them Sb's, by 10% in the median."}, "notes": ["The parameters are for atoms at rest. Velocities are for the γ ray of 37.13 keV. The coupling is eQVzz, for the ground level's tabulated quadrupole moment Q of −543 mb (Stone, IAEA, INDC(NDS)-0833, 2021). A site's number counts its element's sites in the structure's order.", "The isomer shift is against InSb, from the density at the nucleus by a straight line that is fitted to the measured shifts of 16 sites. In our tests that line put InSb itself at +0.47 mm/s, and not at zero. How well it ranks similar crystals hasn't been tested.", "Spin–orbit coupling is left out, which can move the gradients at and beside Sb. In our tests it moved some heavy elements' by next to nothing, and Bi's in Bi₂Se₃ by over half."], "structure": {"cell": {"a": 4.617, "c": 10.539}, "sites": [["La", "2g", 0, 0.5, 0.2506], ["Rh", "1a", 0, 0, 0], ["Rh", "2g", 0, 0.5, 0.6154], ["Ag", "1b", 0.5, 0.5, 0], ["Sb", "1c", 0.5, 0.5, 0.5], ["Sb", "1d", 0, 0, 0.5], ["Sb", "2g", 0, 0.5, 0.8615]], "relaxed_in": "r²SCAN", "starting_structure": "a calculated one from the Alexandria database"}, "values": {"sites": {"Sb1": {"isomer_shift_mm_per_s": 1.45, "quadrupole_coupling_mm_per_s": 6.15, "Vzz_1e21_V_per_m2": -14.0, "asymmetry": 0, "Vzz_axis": "along c"}, "Sb2": {"isomer_shift_mm_per_s": 1.34, "quadrupole_coupling_mm_per_s": 6.4, "Vzz_1e21_V_per_m2": -14.6, "asymmetry": 0, "Vzz_axis": "along c"}, "Sb3": {"isomer_shift_mm_per_s": 1.81, "quadrupole_coupling_mm_per_s": 1.5, "Vzz_1e21_V_per_m2": -3.41, "asymmetry": 0.77, "Vzz_axis": "at right angles to c"}}, "mean_isomer_shift_mm_per_s": 1.61}, "ground_state": {"method": "r²SCAN", "program": "dft", "energy_above_hull_meV_per_atom": 37, "magnetic_order": "none"}, "notes_on_the_results": {"notes": ["By Löwdin's projections, Sb1's valence shell holds 1.53 s and 3.36 p electrons, of which the p orbital along the axis of Vzz holds 1.24 electrons, and the two across it 1.06 each on average; Sb2's valence shell holds 1.54 s and 3.35 p electrons, of which the p orbital along the axis of Vzz holds 1.25 electrons, and the two across it 1.05 each on average; Sb3's valence shell holds 1.55 s and 3.65 p electrons, of which the p orbital along the axis of Vzz holds 1.22 electrons, and the two across it 1.22 each on average. These counts move charge from anions to cations, so they compare only between sites with like neighbours, and to about 0.03 electron. In our tests an imbalance of under 0.2 electron followed the gradient poorly. In a few test crystals an s electron was worth about −19 mm/s of shift, and a p electron +1."]}, "run_times": {"this_property": ["r²SCAN single point with electric field gradients (10 atoms, 1,800 k-points): 30 s on 16 vCPUs (AMD EPYC).", "r²SCAN single point with electric field gradients (10 atoms, 784 k-points): 65 s on 4 vCPUs (AMD EPYC).", "r²SCAN single point (10 atoms, 384 k-points): 54 s on 4 vCPUs (AMD EPYC).", "Together these used 16 vCPU-minutes."]}}